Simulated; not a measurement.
{"formula": "Hf9TiIn2", "space_group": "P4/mmm", "property": "orbital make-up of the electronic states", "method": {"name": "r²SCAN, with Löwdin's projections of the states", "program": "our DFT code", "known_error": "In our tests on 61 crystals, our DFT code and VASP agreed within 0.05 eV on a centre and 1 point on a share nine times in ten, but another choice of orbitals often changes a share by 10 to 60% of itself, and typically moves a centre by 0.1 eV, or by 0.3 for an early metal's d and 0.7 for a metal's p."}, "notes": ["Our DFT code projects the states on free atoms' orbitals, made orthogonal by Löwdin's method, and our own script averages over energy, so counts and shares are approximate.", "A shell's centre is the mean energy of the middle 80% of its filled states, over all its element's atoms, and its marks are the means around their 10% and 90% points. Its count includes its share of the bonds, so a formally empty shell has one too.", "Energies are from the Fermi level, and states are counted down to −17 eV. A shell may have gaps between its marks, so its centre is a mean and needn't be a level. Weight in a distant band can pull a mark far out, and the centre too.", "Densities of states are of both spins, and are converged to about 5%, except beside narrow peaks and in dips. Those at the Fermi level are averaged over about 0.1 eV, so beside a steep edge they take in its tail.", "The rest of the states lies in shells that aren't named, such as most elements' outer s, or in no orbital, as between the atoms. Most metals' empty p shells aren't projected on, so their neighbours' counts and shares take in part of that weight.", "These states are calculated without spin–orbit coupling, which would split Hf 5d and In 5p."], "values": {"filled_shells": {"Hf 5d": {"electrons_per_atom": 3.1, "centre_eV": -1.56, "lower_mark_eV": -3.8, "upper_mark_eV": -0.3}, "Ti 3d": {"electrons_per_atom": 2.7, "centre_eV": -1.21, "lower_mark_eV": -2.7, "upper_mark_eV": -0.2}, "In 5s": {"electrons_per_atom": 1.1, "centre_eV": -6.53, "lower_mark_eV": -7.9, "upper_mark_eV": -3.8}, "In 5p": {"electrons_per_atom": 2.5, "centre_eV": -2.7, "lower_mark_eV": -5.1, "upper_mark_eV": -0.9}}, "states_at_the_fermi_level_per_eV_per_atom": 0.88, "mean_states_per_eV_per_atom_in_ranges_from_the_fermi_level": {"−1.5 to 0 eV": 1.03, "−0.3 to 0 eV": 1.15, "0 to 0.3 eV": 0.85, "0 to 1.5 eV": 1.0}, "shares_at_the_fermi_level_percent": {"Hf 5d": 71, "Ti 3d": 10, "In 5p": 6, "In 5s": 1, "the rest": 12}, "states_at_the_fermi_level_per_eV_per_atom_of_its_element": {"Hf 5d": 0.83, "Ti 3d": 1.03, "In 5s": 0.033, "In 5p": 0.32}}, "structure": {"cell": {"a": 4.409, "c": 13.239}, "sites": [["Hf", "1a", 0, 0, 0], ["Hf", "2e", 0, 0.5, 0.5], ["Hf", "2g", 0, 0, 0.3357], ["Hf", "4i", 0, 0.5, 0.1629], ["Ti", "1c", 0.5, 0.5, 0], ["In", "2h", 0.5, 0.5, 0.332]], "relaxed_in": "r²SCAN", "starting_structure": "a calculated one from the Alexandria database"}, "ground_state": {"method": "r²SCAN", "program": "our DFT code", "energy_above_hull_meV_per_atom": 28, "magnetic_order": "none"}, "notes_on_the_results": {"notes": ["Within 1.5 eV of the Fermi level the density of states, per eV and atom and averaged over about 0.1 eV, is highest (1.29) at +0.90 eV. It stays above half of that from −2.08 to +1.48 eV, which reaches beyond those 1.5 eV. Within 1.5 eV of the Fermi level it is lowest (0.64) at the upper end of that range."]}, "run_times": {"this_property": ["Our DFT code, r²SCAN single point with density of states (12 atoms, 192 k-points, 1,125-point k-mesh for the density of states): 40 s on 16 vCPUs (Intel Xeon)."]}}